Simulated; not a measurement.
{"formula": "Ba8PtAu3", "space_group": "C222", "property": "Bader charges", "method": {"name": "r²SCAN, with Bader's analysis of the density", "program": "our DFT code", "known_error": "In our tests on over 100 crystals, our DFT code's and VASP's mean charges of an element differed by 0.01 e in the median, and by about 0.3 e at most, in perchlorates, where our DFT code's match a calculation with all the electrons."}, "notes": ["Sites are numbered by element in the order of the structure's list, and are given only where an element's atoms differ by 0.05 e or more.", "A Bader charge is not an oxidation state: in a salt it's usually smaller, and in an alloy it also counts how the atoms share the space.", "Our own script averages the atoms' charges, and gives any maximum of the density on a bond between two like atoms of a non-metal or metalloid to those atoms.", "Electrons between the atoms, as in an electride, count as an atom's unless the density has a maximum there.", "The values leave out spin–orbit coupling."], "values": {"mean_charges_e": {"Ba": 0.86, "Pt": -1.89, "Au": -1.67}, "charges_of_unlike_sites_e": {"Ba1": 0.85, "Ba2": 0.83, "Ba3": 0.89}, "mean_basin_volumes_Å3": {"Ba": 48.3, "Pt": 45.5, "Au": 51.6}}, "structure": {"cell": {"a": 9.238, "b": 13.596, "c": 9.347}, "sites": [["Ba", "4g", 0, 0.2303, 0], ["Ba", "4h", 0, 0.2405, 0.5], ["Ba", "8l", 0.2356, 0.0099, 0.2404], ["Pt", "2a", 0, 0, 0], ["Au", "2d", 0, 0, 0.5], ["Au", "4k", 0.25, 0.25, 0.2502]], "relaxed_in": "r²SCAN", "starting_structure": "a calculated one from the Alexandria database"}, "ground_state": {"method": "r²SCAN", "program": "our DFT code", "energy_above_hull_meV_per_atom": 0, "magnetic_order": "none"}, "run_times": {"this_property": ["Our DFT code, r²SCAN single point with Bader charges (12 atoms, 180 k-points): 32 s on 16 vCPUs (AMD EPYC)."]}}